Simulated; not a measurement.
{"formula": "CrB2", "space_group": "P6/mmm", "property": "sound speeds, the Debye temperature, and rough estimates of the thermal conductivity", "method": {"name": "Christoffel's equation for sound, starting from the crystal as relaxed in optB86b-vdW", "program": "VASP 6.6.1", "run_in": "optB86b-vdW", "by_quantity": ["Debye temperature, longitudinal speed of sound, transverse speed of sound: optB86b-vdW, from the elastic constants"], "in_general": "The elastic constants, from strained cells in the ground state's own method, give the speeds and the Debye temperature. Cahill's model gives the conductivity of a glass, and Slack's formula a rough one for the crystal, with no scattering calculated and the anharmonicity guessed from Poisson's ratio. In our test on 51 measured crystals, with r²SCAN's elastic constants, Slack's was typically off by a factor of 2.6, either way. The ground state's own program gives the stresses. Our own scripts fit the elastic constants to them, and apply the published formulas."}, "structure": {"cell": {"a": 2.95, "c": 3.039}, "sites": [["Cr", "1a", 0, 0, 0], ["B", "2d", "1/3", "2/3", 0.5]], "relaxed_in": "optB86b-vdW", "starting_structure": "a measured one from the Crystallography Open Database"}, "values": {"longitudinal_sound_speed_of_a_polycrystal_in_km/s": 9.84, "shear_sound_speed_of_a_polycrystal_in_km/s": 5.99, "Debye_mean_of_the_sound_speeds_in_km/s": 6.57, "highest_sound_speed_in_any_direction_in_km/s": 10.71, "lowest_sound_speed_in_any_direction_in_km/s": 5.35, "acoustic_impedance_of_a_polycrystal_in_MRayl": 52.5, "Debye_temperature_from_the_elastic_constants_in_K": 994, "least_lattice_thermal_conductivity_at_300_K_by_Cahill's_model_in_W/(m_K)": 1.86, "lattice_thermal_conductivity_at_300_K_by_Slack's_formula_in_W/(m_K)": null}, "notes_on_the_results": {"notes": ["Sound, from the elastic constants by VASP's optB86b-vdW: in a polycrystal 9.84 km/s lengthwise and 5.99 in shear, from a bulk modulus of 261 GPa, a shear modulus of 191 GPa and a density of 5.34 g/cm³. Its acoustic impedance is 52.5 MRayl.", "The three waves' speeds in km/s are 10.71, 6.65 and 5.35 along a; 9.11, 5.35 and 5.35 along c. Over all directions they range from 5.35 to 10.71.", "Debye temperature: 994 K, from a mean speed of 6.57 km/s, which is over the single crystal's directions and weights the slowest waves most.", "Cahill's model gives 1.86 W/(m K) at 300 K for the conductivity that its lattice would have as a glass, which is roughly the least that it could have.", "In optB86b-vdW it is a metal, whose electrons carry and scatter heat, so Slack's estimate is left out."]}, "run_times": {"this_calculation": ["The learned potential PET-OMat, finite-difference Hessian to precondition DFT's relaxation, 7 runs (12 atoms): 9 to 10 s each on 4 vCPUs (AMD EPYC), summing to 69 s.", "VASP, optB86b-vdW relaxation in a fixed cell for the elastic constants, 7 runs (12 atoms, 2,090 k-points, spin-polarised): from 14 min (2 steps) to 46 min (3 steps) on 16 vCPUs (AMD EPYC), summing to 3.9 h.", "Together these used 63 vCPU-hours."]}}